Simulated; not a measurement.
{"formula": "CuFeIBr3", "space_group": "P1", "property": "electric field gradients and quadrupole couplings", "method": {"name": "r²SCAN+U+rVV10 (U = 2.5 eV on Fe)", "program": "dft", "known_error": "In our tests on 74 crystals, none a known magnet or with a U, 83 quadrupole couplings lay typically 10% from the measured ones, but small ones can be far off, and in four salts with nearly degenerate d orbitals Fe's Mössbauer splittings were mostly 1.6 to 3 times too large."}, "notes": ["The gradients are for atoms at rest. Vzz is the tensor's principal value of largest size. A coupling is the size of eQVzz/h, for the isotope's tabulated quadrupole moment Q (Stone, IAEA, INDC(NDS)-0833, 2021). A site's number counts its element's sites in the structure's order.", "Spin–orbit coupling is left out, which can move the gradients at and beside I. In our tests it moved some heavy elements' by next to nothing, and Bi's in Bi₂Se₃ by over half.", "The gradients are those of the magnetic state, whose order, uneven filling of the orbitals or slight distortion can give a site a gradient or an asymmetry that the structure's symmetry forbids. Where it makes a site's atoms differ, the largest is given. An NQR line leaves out the hyperfine field of that order, which would split it.", "The remaining notes are on the crystal's structure and ground state.", "r²SCAN binds monovalent Cu in halides too weakly against divalent Cu and the metal, by 0.3 to 0.5 eV for each Cu atom in our tests against measurement. So it makes the real CuCl, CuBr and CuI unstable, and halides with less Cu too stable.", "In our tests on five chlorides and bromides, the gap in r²SCAN with a U was up to 1.5 eV too narrow.", "r²SCAN+U+rVV10 can choose the wrong magnetic order, or give one to a crystal that really has none."], "caution": "Some of these results are doubtful; see the notes after them.", "structure": {"cell": {"a": 5.706, "b": 5.759, "c": 6.714, "alpha": 114, "beta": 114.86, "gamma": 90.42}, "sites": [["Cu", "1a", 0, 0, 0], ["Fe", "1a", 0.7373, 0.2306, 0.488], ["I", "1a", 0.1374, 0.6139, 0.7467], ["Br", "1a", 0.379, 0.362, 0.2443], ["Br", "1a", 0.625, 0.1221, 0.7471], ["Br", "1a", 0.8666, 0.8759, 0.2482]], "relaxed_in": "r²SCAN+U+rVV10 (U = 2.5 eV on Fe)", "starting_structure": "a calculated one from the Open Quantum Materials Database"}, "values": {"sites": {"Cu": {"Vzz_1e21_V_per_m2": -1.04, "asymmetry": 0.24, "Vzz_axis": "at 54° to its shortest bond (to Br)", "isotope": "63Cu", "quadrupole_coupling_size_MHz": 5.55, "highest_NQR_line_MHz": 2.8}, "Fe": {"Vzz_1e21_V_per_m2": 1.32, "asymmetry": 0.14}, "I": {"Vzz_1e21_V_per_m2": 30.2, "asymmetry": 0.97, "isotope": "127I", "quadrupole_coupling_size_MHz": 503, "highest_NQR_line_MHz": 134}, "Br1": {"Vzz_1e21_V_per_m2": -19.8, "asymmetry": 0.94, "isotope": "79Br", "quadrupole_coupling_size_MHz": 148, "highest_NQR_line_MHz": 84.2}, "Br2": {"Vzz_1e21_V_per_m2": 19.3, "asymmetry": 0.99, "isotope": "79Br", "quadrupole_coupling_size_MHz": 144, "highest_NQR_line_MHz": 83.1}, "Br3": {"Vzz_1e21_V_per_m2": 19.2, "asymmetry": 0.98, "isotope": "79Br", "quadrupole_coupling_size_MHz": 143, "highest_NQR_line_MHz": 82.3}}}, "ground_state": {"method": "r²SCAN+U+rVV10", "program": "dft", "energy_above_hull_meV_per_atom": 91, "magnetic_order": "antiferromagnetic"}, "notes_on_the_results": {"notes": ["By Löwdin's projections, Cu's d orbitals hold 9.81 electrons, and dxy + dx²−y² − (dxz + dyz)/2 − dz² is −0.03, with z along the axis of Vzz. These counts move charge from anions to cations, so they compare only between sites with like neighbours, and to about 0.03 electron. A positive imbalance makes Vzz more positive, but uneven p orbitals, which aren't counted, often outweigh it.", "Where the asymmetry is near 1, Vzz's sign and axis say little."]}, "run_times": {"this_property": ["r²SCAN+U+rVV10 single point with electric field gradients (12 atoms, 120 k-points, spin-polarised): 68 s on 16 vCPUs (Intel Xeon).", "r²SCAN+U+rVV10 single point (12 atoms, 120 k-points, spin-polarised): 2.1 min on 16 vCPUs (Intel Xeon).", "Together these used 52 vCPU-minutes."]}}